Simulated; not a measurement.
{"material": "amorphous Zr₄₅Hf₃₆Mg₁₉ oxide", "family": "amorphous high-κ oxides", "design": {"base": "Zr", "second": "Hf", "second_percent": 36, "third": "Mg", "third_percent": 19, "fourth": null, "fourth_percent": 0, "nitrogen": 0}, "nominal_atomic_percent": {"Hf": 12.81, "Mg": 6.76, "O": 64.41, "Zr": 16.01}, "method": "One cell of this glass, which learned potentials quenched from the melt and DFT then relaxed. One cell's values scatter about the glass's. Springs kept the hot anions from pairing. So fast a quench leaves more disorder than a real glass has, and the composition may really crystallise or unmix. VASP then calculated the cells in r²SCAN+rVV10 at one k-point, without spin. A cell counts as relaxed if no force is over 0.15 eV/Å. A learned potential proposes how the ions follow a strain or a field, and directions in which it slides are pinned. That can leave one cell's modulus a fifth too high. The moduli are Voigt's averages, an upper bound. Neighbours are counted within 1.32 times the cation's usual distance to its three nearest anions, and their means are over the cations. The mean bond length averages each kind of bond's median. The formation energy is from the elements' crystals and molecules, whose runs had their own cutoff and k-meshes, with no correction. The electrons' responses are plain r²SCAN's. The spectrum is of independent electrons on a finer mesh, with the empty bands raised by HSE06's shift. Tauc's line is fitted where α is 30,000 to 200,000 per cm, and no gap is given where it ends well below the cells' lowest transitions. The index is at 633 nm, from ε∞ in a finite field, with that spectrum's dispersion.", "check_against_measurements": {"summary": "Against measurements on dense films and bulk glasses of oxides and oxynitrides, this method's mean error, and its root-mean-square error in a change, were: density 1% low and 5% (45 cases); Young's modulus 18% low and 21% (29 cases); index 1% high and 3% (34 cases); dielectric constant κ 3% low and 37% (76 cases); Tauc gap 13% low and 23% (31 cases, and 1 with no value). Over amorphous materials of all sorts, they were 1% high and 2% for 50 bond lengths, and 1% high and 13% for 53 coordination numbers. No formation energy or thermal conductivity was compared.", "properties": {"density": {"bar": "met", "least_change_taken_as_resolved": "12%"}, "Young's modulus": {"bar": "missed, with an error in a change of 21% (23% among films), against a bar of 11% and 64% for predicting no change", "least_change_taken_as_resolved": "26%"}, "refractive index": {"bar": "missed, with an error in a change of 4.1% among films, against a bar of 3.5% and 19% for predicting no change", "least_change_taken_as_resolved": "7%"}, "dielectric constant κ": {"bar": "missed, with an error in a change of 37% (45% among films), against a bar of 15% and 90% for predicting no change", "least_change_taken_as_resolved": "57%"}, "Tauc gap": {"bar": "missed, with an error in a change of 23%, against a bar of 9% and 39% for predicting no change", "least_change_taken_as_resolved": "26%"}, "mean bond length": {"bar": "missed, with an error in a change of 2.7% among films, against a bar of 2% and 22% for predicting no change", "least_change_taken_as_resolved": "4%"}, "mean coordination number": {"bar": "missed, with an error in a change of 13% (15% among films), against a bar of 10% and 69% for predicting no change", "least_change_taken_as_resolved": "17%"}}}, "known_limit": "In the comparison with measurements, five of nine films with much La or Zr had a calculated κ of 1.6 to 1.8 times the measured one, though two of LaLuO₃ had a third too little. So a rise in κ that comes from adding either may not be real.", "atoms_in_the_cell": {"Hf": 13, "Mg": 7, "O": 65, "Zr": 16}, "density_g_per_cm3": 6.667, "mean_coordination": 6.167, "mean_bond_length_angstrom": 2.099, "formation_energy_ev_per_atom": -3.568, "failures": ["It gave no elastic constants. They came out unstable, which this method's noise can cause."], "structure_from_the_learned_potential": {"cubic_cell_side_angstrom": 10.771, "positions_angstrom": {"Hf": [[7.261, 6.957, 7.548], [10.535, 0.054, 3.278], [8.183, 7.542, 2.493], [9.716, 6.202, 5.238], [2.67, 2.028, 3.459], [5.338, 8.44, 0.117], [7.949, 0.425, 1.081], [5.712, 9.639, 6.964], [3.208, 3.099, 7.962], [2.634, 9.509, 8.601], [0.066, 1.212, 8.502], [8.175, 9.962, 8.889], [2.416, 8.872, 2.546]], "Mg": [[6.942, 4.823, 4.536], [9.484, 6.431, 10.371], [3.532, 4.859, 4.66], [7.97, 9.235, 5.011], [5.0, 7.432, 4.52], [6.038, 2.202, 10.202], [10.567, 8.558, 7.846]], "O": [[6.935, 7.034, 0.694], [6.849, 2.867, 5.774], [2.757, 5.944, 3.156], [3.689, 8.895, 4.319], [10.77, 4.169, 1.803], [0.11, 7.345, 6.351], [7.069, 0.296, 7.423], [5.033, 2.36, 8.431], [1.716, 7.58, 1.067], [9.859, 10.421, 7.843], [2.304, 3.368, 4.905], [0.339, 5.319, 9.822], [9.317, 1.54, 2.312], [7.98, 8.715, 6.953], [4.033, 10.392, 7.518], [4.31, 6.603, 10.73], [5.509, 7.584, 6.495], [9.127, 7.857, 4.259], [9.515, 10.698, 10.464], [8.531, 4.811, 0.375], [1.851, 2.064, 1.558], [6.15, 10.244, 5.13], [7.078, 3.349, 3.289], [9.146, 2.298, 7.653], [10.212, 4.622, 6.808], [2.601, 2.528, 9.86], [0.979, 10.154, 1.546], [1.466, 9.449, 7.0], [4.705, 1.569, 0.661], [3.749, 9.677, 10.391], [2.345, 5.109, 0.823], [0.324, 5.097, 4.311], [5.831, 5.859, 8.529], [1.362, 9.923, 4.139], [9.219, 8.292, 9.55], [9.305, 3.098, 4.464], [6.621, 8.332, 3.578], [7.147, 0.588, 9.939], [6.341, 8.725, 8.969], [6.332, 9.771, 1.247], [3.838, 3.604, 2.752], [1.004, 8.241, 9.496], [4.374, 8.077, 2.021], [1.308, 2.322, 7.286], [7.354, 3.562, 9.132], [4.173, 4.262, 6.555], [8.441, 5.594, 3.175], [8.439, 5.903, 8.81], [9.958, 7.198, 1.314], [1.525, 0.191, 9.543], [6.807, 0.769, 2.896], [3.405, 10.625, 2.204], [3.254, 7.58, 8.51], [0.972, 7.628, 3.604], [10.464, 2.706, 9.851], [2.866, 4.964, 8.676], [3.104, 6.669, 5.716], [9.086, 9.547, 2.022], [7.338, 2.423, 0.967], [5.28, 5.645, 3.799], [4.538, 1.34, 3.759], [5.529, 4.308, 0.868], [9.083, 0.065, 4.692], [0.721, 1.639, 4.104], [7.805, 5.866, 5.984]], "Zr": [[6.691, 5.281, 10.336], [7.884, 1.689, 4.437], [2.18, 6.545, 10.01], [1.197, 3.54, 0.224], [4.105, 6.103, 7.388], [10.561, 9.006, 0.363], [1.781, 8.275, 5.408], [5.524, 2.525, 2.281], [0.339, 3.279, 5.409], [9.474, 4.113, 8.631], [4.245, 5.705, 1.873], [5.296, 10.043, 3.189], [0.909, 5.992, 2.41], [2.913, 0.732, 0.363], [8.768, 3.674, 2.062], [6.945, 2.263, 7.601]]}}, "structure_relaxed_by_dft": {"cubic_cell_side_angstrom": 10.752, "positions_angstrom": {"Hf": [[7.24, 6.941, 7.523], [10.519, 0.06, 3.254], [8.178, 7.533, 2.494], [9.696, 6.154, 5.222], [2.682, 1.99, 3.458], [5.323, 8.425, 0.115], [7.933, 0.429, 1.072], [5.684, 9.626, 6.949], [3.194, 3.082, 7.933], [2.612, 9.49, 8.586], [0.036, 1.202, 8.514], [8.151, 9.945, 8.878], [2.422, 8.867, 2.527]], "Mg": [[6.919, 4.792, 4.538], [9.455, 6.421, 10.37], [3.504, 4.845, 4.647], [7.972, 9.206, 5.018], [4.982, 7.401, 4.508], [6.03, 2.225, 10.191], [10.531, 8.536, 7.801]], "O": [[6.927, 7.026, 0.706], [6.823, 2.848, 5.766], [2.755, 5.949, 3.144], [3.693, 8.886, 4.314], [0.002, 4.163, 1.795], [0.109, 7.324, 6.312], [7.051, 0.285, 7.409], [5.017, 2.359, 8.423], [1.716, 7.59, 1.037], [9.832, 10.393, 7.827], [2.332, 3.315, 4.932], [0.333, 5.326, 9.805], [9.298, 1.537, 2.325], [7.994, 8.688, 6.953], [4.011, 10.388, 7.502], [4.333, 6.571, 10.712], [5.496, 7.58, 6.474], [9.122, 7.836, 4.252], [9.514, 10.712, 10.435], [8.508, 4.809, 0.366], [1.846, 2.062, 1.559], [6.166, 10.23, 5.119], [7.072, 3.34, 3.281], [9.118, 2.283, 7.665], [10.183, 4.613, 6.8], [2.607, 2.513, 9.838], [0.974, 10.146, 1.551], [1.452, 9.44, 6.988], [4.713, 1.551, 0.666], [3.733, 9.659, 10.379], [2.337, 5.108, 0.818], [0.351, 5.075, 4.298], [5.807, 5.855, 8.505], [1.377, 9.933, 4.139], [9.182, 8.287, 9.581], [9.283, 3.096, 4.488], [6.607, 8.304, 3.573], [7.128, 0.604, 9.915], [6.317, 8.712, 8.938], [6.341, 9.748, 1.23], [3.812, 3.583, 2.735], [0.982, 8.221, 9.449], [4.362, 8.108, 2.003], [1.289, 2.309, 7.292], [7.333, 3.572, 9.119], [4.177, 4.254, 6.539], [8.446, 5.578, 3.178], [8.417, 5.916, 8.793], [9.957, 7.177, 1.33], [1.513, 0.183, 9.54], [6.8, 0.763, 2.876], [3.388, 10.647, 2.233], [3.255, 7.568, 8.511], [0.991, 7.638, 3.58], [10.442, 2.715, 9.854], [2.846, 4.945, 8.647], [3.103, 6.661, 5.69], [9.075, 9.529, 2.001], [7.342, 2.421, 0.961], [5.271, 5.617, 3.781], [4.565, 1.352, 3.783], [5.516, 4.268, 0.848], [9.07, 0.052, 4.671], [0.715, 1.652, 4.067], [7.779, 5.847, 5.966]], "Zr": [[6.659, 5.29, 10.307], [7.87, 1.673, 4.432], [2.157, 6.527, 9.976], [1.204, 3.527, 0.229], [4.086, 6.089, 7.362], [10.552, 8.99, 0.352], [1.78, 8.281, 5.387], [5.523, 2.517, 2.278], [0.351, 3.256, 5.405], [9.444, 4.112, 8.632], [4.235, 5.659, 1.869], [5.297, 10.02, 3.189], [0.895, 5.987, 2.398], [2.914, 0.735, 0.361], [8.758, 3.67, 2.053], [6.923, 2.253, 7.595]]}}, "run_times": ["melt and quench on the learned potential PET-MAD-S 1.6 (with VASP's single points, to correct its pressure), 6 runs (98 to 101 atoms): 3,524 to 5,427 s each on 4 vCPUs (Intel Xeon).", "r²SCAN+rVV10 relaxation in VASP, 6 runs (98 to 101 atoms): 372 to 812 s each on 16 vCPUs (AMD EPYC, Intel Xeon).", "r²SCAN response to a field in VASP, 4 runs (99 to 101 atoms): 881 to 2,094 s each on 16 vCPUs (AMD EPYC, Intel Xeon).", "r²SCAN+rVV10 force constants in VASP, 4 runs (99 to 101 atoms): 530 to 881 s each on 16 vCPUs (AMD EPYC).", "r²SCAN+rVV10 elastic constants in VASP, 5 runs (98 to 101 atoms): 784 to 1,961 s each on 16 vCPUs (AMD EPYC, Intel Xeon).", "HSE06 levels in VASP, 4 runs (99 to 101 atoms): 182 to 380 s each on 16 vCPUs (AMD EPYC, Intel Xeon).", "r²SCAN optical spectrum in VASP, 4 runs (99 to 101 atoms): 463 to 851 s each on 16 vCPUs (AMD EPYC, Intel Xeon).", "r²SCAN+rVV10 elastic constants in VASP, with no result: 1,221 s on 16 vCPUs (AMD EPYC)."]}